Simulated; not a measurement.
{"formula": "HfFeB3", "space_group": "Cmcm", "property": "electric field gradients and quadrupole couplings", "method": {"name": "r²SCAN", "program": "dft", "known_error": "In our tests on 74 crystals, none a known magnet or with a U, 83 quadrupole couplings lay typically 10% from the measured ones, but small ones can be far off, and in four salts with nearly degenerate d orbitals Fe's Mössbauer splittings were mostly 1.6 to 3 times too large."}, "notes": ["The gradients are for atoms at rest. Vzz is the tensor's principal value of largest size. A coupling is the size of eQVzz/h, for the isotope's tabulated quadrupole moment Q (Stone, IAEA, INDC(NDS)-0833, 2021). A site's number counts its element's sites in the structure's order.", "Spin–orbit coupling is left out, which can move the gradients at and beside Hf. In our tests it moved some heavy elements' by next to nothing, and Bi's in Bi₂Se₃ by over half.", "The gradients are those of the magnetic state, whose order, uneven filling of the orbitals or slight distortion can give a site a gradient or an asymmetry that the structure's symmetry forbids. Where it makes a site's atoms differ, the largest is given. An NQR line leaves out the hyperfine field of that order, which would split it.", "The remaining notes are on the crystal's structure and ground state.", "r²SCAN puts the magnetic metals Cr, Fe and Co too low in energy beside many of their compounds, so one that has been made can seem unstable, most of all where that element is among its competing phases.", "r²SCAN can give a metal moments that are too large, or that the real one lacks, and can choose the wrong order."], "caution": "Some of these results are doubtful; see the notes after them.", "values": {"sites": {"Hf": {"Vzz_1e21_V_per_m2": 8.06, "asymmetry": 0.97, "isotope": "177Hf", "quadrupole_coupling_size_MHz": 657, "highest_NQR_line_MHz": 126}, "Fe": {"Vzz_1e21_V_per_m2": -7.7, "asymmetry": 0.32}, "B1": {"Vzz_1e21_V_per_m2": 0.38, "asymmetry": 0.77, "Vzz_axis": "along b (towards a neighbouring B)", "isotope": "11B", "quadrupole_coupling_size_MHz": 0.37, "highest_NQR_line_MHz": 0.203}, "B2": {"Vzz_1e21_V_per_m2": 0.17, "asymmetry": 0.04, "Vzz_axis": "along b (towards a neighbouring B)", "isotope": "11B", "quadrupole_coupling_size_MHz": 0.171, "highest_NQR_line_MHz": 0.086}, "B3": {"Vzz_1e21_V_per_m2": 0.54, "asymmetry": 0.83, "Vzz_axis": "at 86° to its shortest bond (to B)", "isotope": "11B", "quadrupole_coupling_size_MHz": 0.527, "highest_NQR_line_MHz": 0.292}}}, "structure": {"cell": {"a": 3.358, "b": 18.104, "c": 3.071}, "sites": [["Hf", "4c", 0, 0.0761, 0.25], ["Fe", "4c", 0, 0.7943, 0.25], ["B", "4c", 0, 0.3718, 0.25], ["B", "4c", 0, 0.475, 0.25], ["B", "4c", 0, 0.6791, 0.25]], "relaxed_in": "r²SCAN", "starting_structure": "a calculated one from the Alexandria database"}, "ground_state": {"method": "r²SCAN", "program": "dft", "energy_above_hull_meV_per_atom": 102, "magnetic_order": "antiferromagnetic"}, "notes_on_the_results": {"notes": ["By Löwdin's projections, B1's p orbital along the axis of Vzz holds 0.83 electrons, and the two across it 0.92 each on average; B2's p orbital along the axis of Vzz holds 0.84 electrons, and the two across it 0.89 each on average; B3's p orbital along the axis of Vzz holds 0.91 electrons, and the two across it 0.91 each on average. These counts move charge from anions to cations, so they compare only between sites with like neighbours, and to about 0.03 electron. In our tests an imbalance of under 0.2 electron followed the gradient poorly.", "At Hf and Fe, a coarser mesh of k-points may change the gradient by up to a quarter, or by 0.04 × 10²¹ V/m² where it is small.", "Where the asymmetry is near 1, Vzz's sign and axis say little.", "The remaining notes are on the crystal's structure and ground state.", "In its magnetic order, a distortion strains the crystal by up to 0.3% and shifts atoms by up to 0.02 Å, which is averaged out in the structure that is given."]}, "run_times": {"this_property": ["r²SCAN single point with electric field gradients, 2 runs (20 atoms, spin-polarised): 71 s (448 k-points) and 2.5 min (1,040 k-points) on 16 vCPUs (Intel Xeon).", "r²SCAN single point (20 atoms, 448 k-points, spin-polarised): 59 s on 16 vCPUs (AMD EPYC).", "Together these used 74 vCPU-minutes."]}}